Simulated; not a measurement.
{"subject": "Diffusion of one In adatom on monolayer 1T-PtSe₂", "series": ["Adatoms on monolayer 1T-PtSe₂, in which the adatom changes", "In adatoms on free-standing monolayers, in which the monolayer changes"], "substrate": "The cell has Pt₁₆Se₃₂ and one adatom, in 14.74 × 14.74 Å at 60°, and is 18.2 Å high. The sheet is free-standing, with no atom held, and its unstrained r²SCAN+rVV10 lattice constant is 3.684 Å. The clean slab was relaxed in each semilocal method, also from one random shake, which found nothing lower by over 0.02 eV.", "method": {"r²SCAN+rVV10": "Plane-wave PAW in the DFT code, with a cutoff of 570 eV (the middle of a smooth one), 2 × 2 k-points centred on Γ, Gaussian smearing of 0.01 eV extrapolated to zero, and a dipole correction. Spin is collinear, with a free moment. Each site and saddle is converged to 0.03 eV/Å on DFT's own forces, and each saddle's DFT curvature along its path is negative or nearly zero, unless a doubt says otherwise. Forces had an SCF tolerance of 1e-6 eV an atom, which is looser than the default. Each energy had the default, and the program's search for lower electronic states.", "rev-vdW-DF2": "Converged in the same way at its own lattice constant (+0.9%), with a cutoff of 420 eV. Its points began at r²SCAN+rVV10's, and it had no search of its own for other sites or paths.", "PBEsol": "Converged in the same way at its own lattice constant (+0.4%), with a cutoff of 420 eV. Its points began at r²SCAN+rVV10's, and it had no search of its own for other sites or paths.", "HSE06+D3(BJ)": "Single points on r²SCAN+rVV10's structures, at 420 eV, with the search for lower electronic states. D3 has its published weights, under which its coefficients can jump along a path, so the barriers are HSE06's without it. Only each route's highest saddle was repeated.", "search": "The learned potential PET-MAD-S v1.6.0, corrected to this case's 28 r²SCAN+rVV10 points, proposed the structures. From 8 unlike places it found 2 sites and traced 2 paths between sites. Exchange with the surface's atoms isn't covered. Every energy here is DFT's, but which sites a saddle joins, and the stability of each point in other directions, rest on that corrected potential.", "left_out": "The energies have no zero-point or thermal part, and no spin–orbit coupling. The cell is neutral, and the surface has no defects but those named."}, "known_errors": ["Against 87 measured barriers on flat faces, mostly of metals, r²SCAN+rVV10's median error is 26% (0.08 eV), more often too high than too low, which misses our mark of 20%. Between cases that share an adatom or a substrate and differ by over 0.1 eV, it has the right order in 169 of 186 pairs, with a mean error of 47% of the mean difference. The measurements have errors too, and those of different laboratories sometimes differ severalfold. Only 9 of them aren't on metals (Ge(001), Si(001), TiO2(110), graphene), and there the median error is 31% (0.09 eV), or 26% in PBEsol.", "Against 26 measured adsorption energies of metal atoms, nearly all on metals, r²SCAN+rVV10's median error is 26% (0.53 eV; always guessing the measured median gives 15%), and it binds too strongly in 21. That misses our mark of 10%.", "A harder search from other starts, begun on another potential, was made for 10 random cases of this sort. It changed 1 of 8 barriers by over 0.03 eV (+0.03 eV), and 1 more had a value in only one of the searches. Rearranged structures are only met by chance, and it met one over 0.1 eV below the usual search's lowest in none of those cases. In one its lowest site was 0.4 eV (15%) higher.", "In 5 random cases on sheets, a wider cell changed barriers by a mean of 0.01 eV (2% of their mean size) and at most 0.02 eV, and adsorption energies by a mean of 0.03 eV (1% of their mean size) and at most 0.08 eV. In 1 case the larger cell gave no barrier."], "meanings": "An adsorption energy is from the clean slab and the free atom, and is negative where the atom binds. A barrier for hopping is the highest saddle on the lowest route that was found from the adatom's lowest site to a copy of it, less that site's energy. A structure counts as rearranged, and not as a site, if an atom of the slab has left its place, or if the adatom lies over 2 Å below where it would touch the slab from above (by covalent radii).", "doubts": ["Some of these results are doubtful; see the notes after them."], "energies_eV": {"barrier for hopping, in the easiest direction": {"r²SCAN+rVV10": 0.163, "rev-vdW-DF2": 0.13, "PBEsol": 0.183, "HSE06": 0.118}, "adsorption energy": {"r²SCAN+rVV10": -1.818, "rev-vdW-DF2": -1.817, "PBEsol": -1.892, "HSE06+D3(BJ)": -1.824}}, "agreement_between_methods": ["The barrier for hopping spans 0.065 eV among these 4 methods, or 44% of their mean size.", "The adsorption energy spans 0.075 eV among these 4 methods, or 4% of their mean size.", "They agree on the sign of each energy that more than one of them gives."], "rates_per_second": {"about": "At 25, 100, 250 and 400 °C, for crossing one copy of that saddle from the site that its barrier counts from, by transition-state theory with no tunnelling or recrossing. Every method takes r²SCAN+rVV10's prefactors, which treat the adatom alone, on a held slab, as a quantum harmonic oscillator. The prefactors haven't been checked against measurements, and an error of 0.1 eV in a barrier changes a rate 49-fold at 25 °C and 5.6-fold at 400 °C.", "hopping, in the easiest direction": {"prefactor": "1.6e12, 1.6e12, 1.6e12, 1.6e12 (from vibrations of 1.5, 1.5 and 2.5 THz at the site, and 1.5 and 2.5 THz across the saddle)", "note": "The barrier is under 3 kT from 250 °C in rev-vdW-DF2 and HSE06, and from 400 °C in r²SCAN+rVV10. The motion is then no longer by separate hops, and the rate is only a scale.", "r²SCAN+rVV10": "2.8e9, 9.8e9, 4.2e10, 9.4e10", "rev-vdW-DF2": "9.9e9, 2.7e10, 8.7e10, 1.7e11", "PBEsol": "1.3e9, 5.3e9, 2.7e10, 6.7e10", "HSE06": "1.6e10, 4.0e10, 1.1e11, 2.0e11", "fastest_over_slowest": "13, 7.5, 4.2, 3.1"}}, "routes_in_r²SCAN+rVV10": {"barrier for hopping, in the easiest direction": "Routes of this height span the whole plane. On the corrected potential one of them has 2 moves, of 2.1 and 2.1 Å, and advances by (1.8, -3.2) Å."}, "sites_and_saddles_in_r²SCAN+rVV10": {"lowest site": {"place": "the site above Pt", "nearest_neighbours_A": "3 Se at 2.99, 1 Pt at 3.43", "height_over_the_clean_slab's_outermost_atom_A": 2.13, "most_displaced_atom_of_the_slab": "Se, by 0.05 Å", "adatom's_Bader_charge_e": 0.62, "adatom's_Hirshfeld_moment_muB": 0.0, "atoms_around_the_adatom_A": "In 0.00 0.00 0.00; Se -1.85 1.07 -2.09; Se 1.85 1.07 -2.09; Se 0.00 -2.14 -2.09; Pt 0.00 0.00 -3.43; Se -3.69 -2.13 -2.12; Se 0.00 4.26 -2.12; Se 3.69 -2.13 -2.12"}, "saddle of the hop": {"energy_over_the_lowest_site_eV": 0.163, "place": "0.8 Å from the site above a chalcogen of the lower plane", "nearest_neighbours_A": "2 Se at 2.95", "height_over_the_clean_slab's_outermost_atom_A": 2.3, "most_displaced_atom_of_the_slab": "Se, by 0.03 Å", "adatom's_Bader_charge_e": 0.61, "adatom's_Hirshfeld_moment_muB": 0.03, "cell's_moment_muB": 0.44, "adatom's_rough_share_of_the_motion_along_the_path": 0.97, "atoms_around_the_adatom_A": "In 0.00 0.00 0.00; Se -1.83 -0.28 -2.30; Se 1.83 -0.28 -2.30; Se 0.00 2.86 -2.28; Pt 0.00 -1.37 -3.64; Se 0.00 -3.47 -2.28"}, "other site 1": {"energy_over_the_lowest_site_eV": 0.131, "place": "the site above a chalcogen of the lower plane", "nearest_neighbours_A": "3 Se at 3.06", "height_over_the_clean_slab's_outermost_atom_A": 2.23, "most_displaced_atom_of_the_slab": "Se, by 0.03 Å", "adatom's_Bader_charge_e": 0.62, "adatom's_Hirshfeld_moment_muB": 0.03, "cell's_moment_muB": 0.5, "atoms_around_the_adatom_A": "In 0.00 0.00 0.00; Se -1.82 -1.05 -2.23; Se 0.00 2.10 -2.23; Se 1.82 -1.05 -2.23; Pt -1.84 1.07 -3.57; Pt 0.00 -2.13 -3.57; Pt 1.85 1.07 -3.57"}}, "clean_surface": {"band_edges_on_a_Γ_centred_3x3_mesh_from_the_vacuum_eV": {"r²SCAN+rVV10": [-5.95, -4.36], "HSE06+D3(BJ)": [-6.08, -4.12]}, "the_same_at_the_k_points_of_the_adatom's_runs,_which_can_miss_the_edges": {"r²SCAN+rVV10": [-5.95, -4.35], "HSE06+D3(BJ)": [-6.08, -4.12]}}, "free_atom": {"moment_muB": {"r²SCAN+rVV10": 1.0, "rev-vdW-DF2": 1.0, "PBEsol": 1.0, "HSE06+D3(BJ)": 1.0}}, "notes_on_the_results": {"doubts": ["In r²SCAN+rVV10 the lowest site, saddle of the hop and other site 1 have partly filled or nearly touching levels, so the energy and moment there may depend on the cell and the k-mesh, and no polaron was sought.", "For the lowest site, the program warned in HSE06+D3(BJ) that D3's coefficients switch near this geometry, which affects the adsorption energy.", "In HSE06+D3(BJ) the lowest site and saddle of the hop have partly filled or nearly touching levels, so the energy and moment there may depend on the cell and the k-mesh, and no polaron was sought."]}, "run_times": ["r²SCAN+rVV10 scan of a sheet's lattice constant in the DFT code (3 atoms): 21 s on 8 vCPUs (AMD EPYC).", "r²SCAN+rVV10 relaxation of a clean slab (48 atoms): 189 s on 16 vCPUs (AMD EPYC).", "search for sites and paths on the learned potential PET-MAD-S v1.6.0 (49 atoms): 38 s on 8 vCPUs (Intel Xeon).", "r²SCAN+rVV10 single points that steer the search in the DFT code, 5 runs (49 atoms): 12 to 25 s each on one H100.", "search for sites and paths on the learned potential PET-MAD-S v1.6.0, corrected to the DFT points so far, 2 runs (49 atoms): 95 to 97 s each on 8 vCPUs (Intel Xeon).", "r²SCAN+rVV10 points that settle a minimum, and its search for lower states, in the DFT code, 2 runs (49 atoms): 60 to 64 s each on one H100.", "r²SCAN+rVV10 points that settle a saddle, and its search for lower states, in the DFT code (49 atoms): 61 s on one H100.", "r²SCAN+rVV10 single point of a clean slab, with the search for lower states, in the DFT code (48 atoms): 529 s on 16 vCPUs (Intel Xeon).", "r²SCAN+rVV10 states of a free atom in the DFT code (1 atoms): 224 s on 8 vCPUs (AMD EPYC).", "r²SCAN+rVV10 single point of a clean slab, for its band edges, in the DFT code (48 atoms): 19 s on 32 vCPUs (Intel Xeon).", "r²SCAN+rVV10 single points for the adatom's vibrations in the DFT code, 2 runs (49 atoms): 21 to 35 s each on one H100.", "rev-vdW-DF2 scan of a sheet's lattice constant in the DFT code (3 atoms): 20 s on 8 vCPUs (AMD EPYC).", "rev-vdW-DF2 relaxation of a clean slab, 2 runs (48 atoms): 35 to 145 s each on 16 vCPUs (Intel Xeon, Intel Xeon Platinum 8488C).", "rev-vdW-DF2 single point of a clean slab, with the search for lower states, in the DFT code (48 atoms): 95 s on 16 vCPUs (Intel Xeon).", "rev-vdW-DF2 states of a free atom in the DFT code (1 atoms): 131 s on 8 vCPUs (AMD EPYC).", "rev-vdW-DF2 points that settle a minimum, and its search for lower states, in the DFT code, 2 runs (49 atoms): 26 to 27 s each on one H100.", "rev-vdW-DF2 points that settle a saddle, and its search for lower states, in the DFT code (49 atoms): 52 s on one H100.", "PBEsol scan of a sheet's lattice constant in the DFT code (3 atoms): 13 s on 8 vCPUs (AMD EPYC).", "PBEsol relaxation of a clean slab, 2 runs (48 atoms): 21 to 378 s each on 16 vCPUs (AMD EPYC, Intel Xeon).", "PBEsol single point of a clean slab, with the search for lower states, in the DFT code (48 atoms): 104 s on 16 vCPUs (Intel Xeon).", "PBEsol states of a free atom in the DFT code (1 atoms): 49 s on 8 vCPUs (AMD EPYC).", "PBEsol points that settle a minimum, and its search for lower states, in the DFT code, 2 runs (49 atoms): 22 to 36 s each on one H100.", "PBEsol points that settle a saddle, and its search for lower states, in the DFT code (49 atoms): 53 s on one H100.", "HSE06+D3(BJ) single point of a clean slab, with the search for lower states, in the DFT code (48 atoms): 36 s on one H100.", "HSE06+D3(BJ) states of a free atom in the DFT code (1 atoms): 73 s on 8 vCPUs (AMD EPYC).", "HSE06+D3(BJ) single point of a clean slab, for its band edges, in the DFT code (48 atoms): 9 s on one H100.", "HSE06+D3(BJ) single points, with the search for lower states, in the DFT code (49 atoms): 78 s on one H100."]}